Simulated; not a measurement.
{"formula": "UNi2In", "space_group": "Fm-3m", "property": "altermagnetism and spin splitting", "method": {"name": "r²SCAN", "program": "dft", "known_error": "Its classing of a given order agreed with a second analysis for all 137 antiferromagnets in our tests, so it is as sure as the calculated order and structure."}, "notes": ["The values leave out spin–orbit coupling.", "The remaining notes are on the crystal's structure and ground state.", "A partly filled 5f shell has several states in r²SCAN, and a calculation can end in one that is up to 0.1 eV per atom above the lowest, with another gap and another ranking of the magnetic orders. In our tests, r²SCAN's volumes for metals with moments on uranium ran from 4% too small to 7% too large.", "The moments on uranium are the spins alone, without the orbital moment, which opposes the spin and is usually as large or larger. The real moments on uranium, and their order, may be quite different, and in many such metals they vanish.", "DFT can miss strong correlation in the 5f bands of uranium, so the real states at the Fermi level may be quite different.", "r²SCAN can give a metal moments that are too large, or that the real one lacks, and can choose the wrong order."], "caution": "The crystal's structure or ground state is in some doubt; see the notes after the results.", "values": {"is_altermagnet": false, "largest_spin_moment_within_a_sphere_μB": 1.93}, "structure": {"cell": {"a": 6.492}, "sites": [["U", "4a", 0, 0, 0], ["Ni", "8c", 0.25, 0.25, 0.25], ["In", "4b", 0.5, 0.5, 0.5]], "relaxed_in": "r²SCAN", "starting_structure": "a calculated one from the Materials Project"}, "ground_state": {"method": "r²SCAN", "program": "dft", "energy_above_hull_meV_per_atom": 103, "magnetic_order": "antiferromagnetic"}, "notes_on_the_results": {"notes": ["In the calculated order, spins are opposed in 2/3 of the U–U pairs at 4.59 Å and in none at 6.49 Å. The real crystal's pattern can be another.", "It isn't an altermagnet, since a translation takes one spin's atoms to the other's, which makes the two spins' bands the same at every k-point. None of the orders that were searched is one.", "The remaining notes are on the crystal's structure and ground state.", "In its magnetic order, a distortion strains the crystal by up to 1.0%, which is averaged out in the structure that is given."]}}